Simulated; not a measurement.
{"formula": "NaAsF6", "space_group": "Fm-3m", "property": "Seebeck coefficient against doping and temperature", "of": {"carriers": "holes"}, "method": {"name": "Boltzmann equation at a constant relaxation time, on r²SCAN's bands with spin–orbit coupling", "program": "The DFT code and BoltzTraP2 26.3.1", "known_error": "In our only tests with gaps over 1 eV in r²SCAN, on three oxides and TiCoSb, whose gaps reach 2.2 eV, it fell short of all 14 measured coefficients, typically by a third."}, "notes": ["BoltzTraP2 interpolated the bands from 30 k-points that symmetry leaves distinct, and misses further points near the edges by about 1 meV.", "Each mass is that of one parabolic band with as many holes and the same conductivity or Seebeck coefficient.", "While one sign of carrier conducts, the coefficient depends on how the relaxation time changes with energy, and not on its length. The second set of values has scattering in proportion to the density of states, which in doped crystals missed measurements by more, nearly always falling short, and sometimes had the wrong sign.", "Doping only moves the Fermi level in the static crystal's bands, which is crude at 10²¹ per cm³. Phonon drag and polarons are left out, and whether the crystal can be so doped or so heated isn't calculated.", "The remaining notes are on the crystal's structure and ground state.", "A real form can lie above another if it is made at high pressure or temperature. DFT can also misrank two forms, as r²SCAN puts rutile above anatase, and hcp Co above bcc.", "The gap of a halide in r²SCAN is typically 25 to 35% too narrow, by our tests."], "caution": "Some of these results are doubtful; see the notes after them.", "structure": {"cell": {"a": 8.009}, "sites": [["Na", "4a", 0, 0, 0], ["As", "4b", 0.5, 0.5, 0.5], ["F", "24e", 0.2833, 0, 0]], "relaxed_in": "r²SCAN", "starting_structure": "a calculated one from the Materials Project"}, "values": {"net_doping_per_cm3": [1e+18, 1e+19, 1e+20, 1e+21], "seebeck_coefficient_microvolt_per_K": {"300 K": [852, 654, 455, 256], "600 K": [894, 696, 497, 298], "900 K": [912, 713, 515, 316]}, "seebeck_coefficient_with_scattering_by_density_of_states_microvolt_per_K": {"300 K": [824, 626, 428, 232], "600 K": [881, 683, 484, 286], "900 K": [906, 708, 509, 310]}, "conductivity_over_relaxation_time_1e18_per_ohm_m_s": {"300 K": [0.0031, 0.031, 0.31, 3.1], "600 K": [0.0021, 0.021, 0.21, 2.1], "900 K": [0.0015, 0.015, 0.15, 1.5]}, "fermi_level_below_the_valence_band_top_eV": {"300 K": [-0.2, -0.14, -0.08, -0.02], "600 K": [-0.45, -0.33, -0.22, -0.09], "900 K": [-0.72, -0.54, -0.36, -0.18]}, "conductivity_mass_in_electron_masses": {"300 K": [9.0, 9.0, 9.0, 9.2], "600 K": [13, 13, 13, 14], "900 K": [18, 18, 18, 19]}, "seebeck_mass_in_electron_masses": {"300 K": [16, 16, 16, 15], "600 K": [11, 11, 11, 11], "900 K": [8.5, 8.5, 8.5, 8.3]}, "highest_power_factor_over_relaxation_time_1e10_W_per_m_K2_s": {"300 K": 20, "600 K": 18, "900 K": 15}, "doping_at_that_power_factor_per_cm3": {"300 K": 1e+21, "600 K": 1e+21, "900 K": 1e+21}, "seebeck_coefficient_at_that_power_factor_microvolt_per_K": {"300 K": 256, "600 K": 298, "900 K": 316}, "gap_of_these_bands_eV": 6.54}, "ground_state": {"method": "r²SCAN", "program": "dft", "energy_above_hull_meV_per_atom": 10, "magnetic_order": "none"}, "notes_on_the_results": {"notes": ["The holes are so heavy that they may hop rather than move in bands, which the calculation assumes.", "The bands have a gap of 6.54 eV, against a gap of 6.55 eV without spin–orbit coupling.", "Within 0.3 eV of their top, the valence bands have maxima at Γ (one valley, shared by 2 bands) and at Γ (one valley, 0.03 eV lower).", "The highest power factor is sought among the dopings of 10¹⁷ to 10²¹ per cm³ that give the coefficient the carriers' own sign, and leave the Fermi level within 0.5 eV of the gap. At 300, 600 and 900 K it is still rising at one of those limits.", "The remaining notes are on the crystal's structure and ground state.", "The crystal lies 10 meV per atom above another structure of this formula, one from the Materials Project in space group R-3."]}, "run_times": {"this_property": ["r²SCAN+SOC single point with band energies (8 atoms, 4×4×4 k-mesh, bands at 20 k-points): 16 s on 4 vCPUs (Intel Xeon).", "r²SCAN+SOC single point with band energies (8 atoms, 4×4×4 k-mesh, bands at 38 k-points): 6 s on 16 vCPUs (Intel Xeon).", "BoltzTraP2, band interpolation and Boltzmann transport (8 atoms, 10 bands, 30 irreducible k-points): 5 s on 4 vCPUs (AMD EPYC).", "BoltzTraP2, band interpolation and search for valleys (8 atoms, 10 bands, 30 irreducible k-points): 2 s on 4 vCPUs (AMD EPYC).", "Together these used 3.1 vCPU-minutes."]}}